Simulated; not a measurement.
{"formula": "BaPd5Sn3", "space_group": "Cmcm", "property": "Mössbauer parameters", "of": {"nucleus": "119Sn"}, "method": {"name": "r²SCAN", "program": "dft", "known_error": "In our tests its isomer shifts missed 27 measured ones by 0.12 mm/s on average, and its splittings were typically a quarter off, and too large for tin(II)."}, "notes": ["The parameters are for atoms at rest. Velocities are for the γ ray of 23.87 keV. The splitting has the sign of eQVzz, for the excited level's tabulated quadrupole moment Q of −132 mb (Stone, IAEA, INDC(NDS)-0833, 2021). A site's number counts its element's sites in the structure's order.", "The isomer shift is against CaSnO₃ or SnO₂, from the density at the nucleus by a straight line that is fitted to the measured shifts of 27 sites. How well it ranks similar crystals hasn't been tested.", "Spin–orbit coupling is left out, which can move the gradients at and beside Sn. In our tests it moved some heavy elements' by next to nothing, and Bi's in Bi₂Se₃ by over half."], "structure": {"cell": {"a": 4.184, "b": 13.773, "c": 13.538}, "sites": [["Ba", "4c", 0, 0.1647, 0.25], ["Pd", "4a", 0, 0, 0], ["Pd", "8f", 0, 0.1924, 0.5702], ["Pd", "8f", 0, 0.4552, 0.1443], ["Sn", "4c", 0, 0.8937, 0.25], ["Sn", "8f", 0, 0.3778, 0.5372]], "relaxed_in": "r²SCAN", "starting_structure": "a calculated one from the Alexandria database"}, "values": {"sites": {"Sn1": {"isomer_shift_mm_per_s": 1.78, "quadrupole_splitting_mm_per_s": -0.55, "Vzz_1e21_V_per_m2": 6.5, "asymmetry": 0.39, "Vzz_axis": "along b"}, "Sn2": {"isomer_shift_mm_per_s": 1.79, "quadrupole_splitting_mm_per_s": 0.68, "Vzz_1e21_V_per_m2": -8.15, "asymmetry": 0.22, "Vzz_axis": "at 16° to its shortest bond (to Pd)"}}, "mean_isomer_shift_mm_per_s": 1.79}, "ground_state": {"method": "r²SCAN", "program": "dft", "energy_above_hull_meV_per_atom": 1, "magnetic_order": "none"}, "notes_on_the_results": {"notes": ["By Löwdin's projections, Sn1's valence shell holds 1.40 s and 2.74 p electrons, of which the p orbital along the axis of Vzz holds 0.90 electrons, and the two across it 0.92 each on average; Sn2's valence shell holds 1.40 s and 2.70 p electrons, of which the p orbital along the axis of Vzz holds 0.94 electrons, and the two across it 0.88 each on average. These counts move charge from anions to cations, so they compare only between sites with like neighbours, and to about 0.03 electron. In our tests an imbalance of under 0.2 electron followed the gradient poorly. In a few test crystals an s electron was worth about +3.6 mm/s of shift, and a p electron −0.4."]}, "run_times": {"this_property": ["r²SCAN single point with electric field gradients, 2 runs (18 atoms): 20 s (240 k-points) and 44 s (576 k-points) on 16 vCPUs (AMD EPYC).", "r²SCAN single point (18 atoms, 240 k-points): 24 s on 16 vCPUs (AMD EPYC).", "Together these used 23 vCPU-minutes."]}}